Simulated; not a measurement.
{"formula": "Mn2O3", "space_group": "C2/c", "property": "band gap and magnetic moments under pressure", "method": {"name": "r²SCAN+U (U = 1.7 eV on Mn), from cells of slightly less and more volume with the shape and atoms relaxed, at 0 K", "program": "dft", "known_error": "In our tests of r²SCAN on nine mostly stiff crystals without moments, the gap's dE/d ln V was on average 1.0 eV from the measured one and its dE/dP 7 meV per GPa, though a soft crystal's error per GPa can be many times that, and those tests say nothing of a magnet's slopes."}, "notes": ["The remaining notes are on the crystal's structure and ground state.", "In our tests on oxides, the gap in r²SCAN with a U missed measured ones by 0.5 eV on average, and was about as often too wide as too narrow.", "r²SCAN+U can choose the wrong magnetic order, or give one to a crystal that really has none."], "caution": "The crystal's structure or ground state is in some doubt; see the notes after the results.", "values": {"gap_slope_with_pressure_meV_per_GPa": -17.1, "gap_slope_with_log_volume_eV": 2.67, "least_direct_gap_slope_with_log_volume_eV": 2.71, "log_moment_slope_with_log_volume": 0.23, "hydrostatic_bulk_modulus_GPa": 156}, "measured": ["Measured on Mn2O3 (Ia-3): bulk modulus 169.1 GPa (powder, synchrotron X-ray diffraction in a diamond anvil cell).", "Measured on Mn2O3 (phase not stated): bulk modulus 169.1 GPa."], "structure": {"cell": {"a": 8.312, "b": 5.408, "c": 5.386, "beta": 120.97}, "sites": [["Mn", "8f", 0.0944, 0.2461, 0.0465], ["O", "4e", 0, 0.4131, 0.25], ["O", "8f", 0.1535, 0.1212, 0.7563]], "relaxed_in": "r²SCAN+U (U = 1.7 eV on Mn)", "starting_structure": "a calculated one from the Materials Project"}, "ground_state": {"method": "r²SCAN+U", "program": "dft", "energy_above_hull_meV_per_atom": 42, "band_gap_eV": 1.07, "magnetic_order": "antiferromagnetic"}, "notes_on_the_results": {"notes": ["With 2% less and more volume (steps of 0.02 in ln V), and the shape and atoms relaxed, in the same magnetic order, the pressure changes by +3.33 and −2.91 GPa, which is a bulk modulus of 156 GPa. Each 1% of volume changes a by 0.16%, b by 0.51% and c by 0.31%, and the angles too.", "The r²SCAN+U gap changes by −53 meV when squeezed and by +54 meV when stretched, so dE/d ln V is 2.67 eV and dE/dP is −17.1 meV per GPa.", "The least direct gap changes by −54 meV when squeezed and by +55 meV when stretched, so its dE/d ln V is 2.71 eV and its dE/dP is −17.4 meV per GPa.", "The integral of the spin density's size, which is 1.62 μB per atom, changes by −0.48% when squeezed and by +0.46% when stretched, so d ln m/d ln V is 0.23.", "The remaining notes are on the crystal's structure and ground state.", "The crystal lies 42 meV per atom above another structure of this formula, a measured one (COD 9007520) in space group Pbca."]}, "run_times": {"this_property": ["r²SCAN+U relaxation in a fixed cell, 7 runs (10 atoms, 392 k-points, spin-polarised): from 14 s (3 steps) to 79 s (4 steps) on 16 vCPUs, summing to 4.4 min.", "r²SCAN+U single point with band energies, 3 runs (10 atoms, 392 k-points, bands at 79 k-points, spin-polarised): 16 to 22 s each on 16 vCPUs (Intel Xeon), summing to 56 s.", "Together these used 86 vCPU-minutes."]}}